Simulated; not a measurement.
{"material": "monolayer BiOI on Ti₂CCl₂", "family": "contacts to monolayer semiconductors", "design": {"channel": "BiOI", "contact": "Ti2CCl2", "face": null}, "system": "monolayer BiOI on Ti₂CCl₂", "channel": "BiOI", "contact": "Ti₂CCl₂", "contact_structure": "chlorine-ended MXene", "contact_face": "(0001)", "method": "One unstrained sheet on a slab of the contact, relaxed in r²SCAN+rVV10 by our DFT code, with 0.1 eV of Gaussian smearing, from a structure that the learned potential PET-MAD had chosen and relaxed. The Fermi level and the electrostatic potential are from r²SCAN+rVV10 single points in our DFT code. The work of separation is from r²SCAN+rVV10 single points on the whole and its two parts, in our DFT code. The free sheet's HSE06 band edges, from our DFT code, with spin–orbit shifts from HSE06 runs with and without the coupling in our DFT code, are placed by the electrostatic potential at the sheet's innermost atoms. The values are the cells' weighted mean. The check against measurements used spin–orbit shifts from r²SCAN+rVV10 in VASP, and wasn't repeated with the shifts that are used here.", "check_against_measurements": {"summary": "Against published spectra of 18 monolayers on clean conductors (such as those of Bruix et al.), hole barriers were 0.20 eV off (root mean square, and 0.64 at worst), and the change from one channel to another 0.13 eV off, while three monolayer transistors' electron barriers (Xing et al. and Liu et al.) were 0.16 to 0.63 eV under the calculated ones. The change from one contact to another is much less sure: in those spectra it was 0.23 eV off, no better than predicting no change (0.20), and in devices, mostly of thicker flakes that were calculated as one sheet, it was 0.34 eV off against 0.42, a gain that rests on one laboratory's series, with only 5 of 14 large calculated changes measured at half their size or more. One more measured contact gave no result, as its relaxation didn't settle. A later comparison, with one spectrum each of MoSSe, WSSe, PtTe₂, phosphorene, arsenene and PbI₂ (such as that of Sakano et al.), was worse: their hole barriers were 0.38 eV off (0.73 for phosphorene), and a change of channel 0.41 eV, against 0.73 for predicting none. Beyond those, only the dichalcogenides of Mo and W, PtSe₂, InSe and GaSe were compared. The other properties, the metallic compounds and most of the other contacts weren't.", "properties": {"electron barrier": {"bar": "missed, with an error of 0.23 eV in a change of contact in spectra, against 0.20 for predicting no change, though it met the bar in devices and, over all the spectra, for a change of channel", "least_change_taken_as_resolved": "0.45 eV"}, "hole barrier": {"bar": "missed, with an error of 0.23 eV in a change of contact in spectra, against 0.20 for predicting no change, though it met the bar in devices and, over all the spectra, for a change of channel", "least_change_taken_as_resolved": "0.45 eV"}}, "failed": {"a barrier's change between two contacts, against spectra": "an error in a change of 0.23 eV, against a bar of 0.40 and 0.20 for predicting no change, though it beat that against devices"}}, "limits": "This is an ideal, clean and static contact to an undoped sheet, unlike a metal that is evaporated straight onto one. The free sheet's edges are moved rigidly, which leaves out the contact's screening of the gap and the mixing of their states. Barriers read from transistors can be far lower. Only pure Fe, Co and Ni have spin, and no charge density wave is looked for, though a contact's free top layer can relax into one. The sheet can shift one thin slab's work function by up to about 0.3 eV.", "caution": "Some of these results are doubtful; see the notes after them.", "definitions": "The electron barrier is the sheet's conduction edge less the Fermi level, and the hole barrier the Fermi level less its valence edge. The spacing is between the two facing planes of atoms. The work of separation parts the two without letting either relax.", "free_sheet": {"structure": "matlockite type", "lattice_A": [3.984, 3.984], "ionisation_energy_eV": 6.767, "electron_affinity_eV": 4.824}, "values": {"electron_barrier_eV": -0.133, "hole_barrier_eV": 2.076, "work_function_of_slab_underside_eV": 4.63, "vacuum_level_change_on_adding_sheet_eV": 0.09, "rigid_work_of_separation_J_per_m2": 0.228, "spacing_between_outer_planes_A": 3.468}, "cells": [{"contact_thickness": "2 layers", "contact_strains": [0.0119, -0.0263], "area_A2": 79.38, "weight": 0.484, "values": {"electron_barrier_eV": -0.157, "hole_barrier_eV": 2.1, "work_function_of_slab_underside_eV": 4.582, "vacuum_level_change_on_adding_sheet_eV": 0.113, "rigid_work_of_separation_J_per_m2": 0.231, "spacing_between_outer_planes_A": 3.466}, "largest_force_eV_per_A": 0.004, "structure_from_learned_potential": {"cell_A": [[3.984, 3.984, 0.0], [-11.953, 7.969, 0.0], [0.0, 0.0, 38.034]], "symbols": ["Bi", "I", "Bi", "O", "O", "I", "Bi", "I", "Bi", "O", "O", "I", "Bi", "I", "Bi", "O", "O", "I", "Bi", "I", "Bi", "O", "O", "I", "Bi", "I", "Bi", "O", "O", "I", "Cl", "Cl", "Cl", "Cl", "Cl", "Cl", "Cl", "Cl", "Cl", "Ti", "Ti", "Ti", "Ti", "Ti", "Ti", "Ti", "Ti", "Ti", "C", "C", "C", "C", "C", "C", "C", "C", "C", "Ti", "Ti", "Ti", "Ti", "Ti", "Ti", "Ti", "Ti", "Ti", "Cl", "Cl", "Cl", "Cl", "Cl", "Cl", "Cl", "Cl", "Cl", "Cl", "Cl", "Cl", "Cl", "Cl", "Cl", "Cl", "Cl", "Cl", "Ti", "Ti", "Ti", "Ti", "Ti", "Ti", "Ti", "Ti", "Ti", "C", "C", "C", "C", "C", "C", "C", "C", "C", "Ti", "Ti", "Ti", "Ti", "Ti", "Ti", "Ti", "Ti", "Ti", "Cl", "Cl", "Cl", "Cl", "Cl", "Cl", "Cl", "Cl", "Cl"], "positions_A": [[-13.38, 15.401, 29.168], [-11.396, 17.386, 31.033], [-11.394, 17.391, 26.725], [-13.382, 17.39, 27.943], [-11.391, 15.399, 27.941], [-13.384, 15.398, 24.848], [-9.398, 11.417, 29.169], [-7.413, 13.402, 31.033], [-7.41, 13.405, 26.726], [-9.398, 13.404, 27.943], [-7.408, 11.413, 27.942], [-9.399, 11.413, 24.848], [-9.397, 15.4, 29.167], [-7.412, 17.386, 31.033], [-7.411, 17.389, 26.725], [-9.397, 17.39, 27.942], [-7.407, 15.398, 27.941], [-9.394, 15.408, 24.854], [-5.413, 7.431, 29.169], [-3.428, 9.417, 31.034], [-3.427, 9.421, 26.726], [-5.414, 9.421, 27.944], [-3.422, 7.43, 27.942], [-5.405, 7.434, 24.855], [-5.412, 11.416, 29.17], [-3.428, 13.401, 31.034], [-3.426, 13.406, 26.727], [-5.415, 13.404, 27.944], [-3.423, 11.415, 27.944], [-5.415, 11.412, 24.849], [0.909, 3.126, 21.367], [0.035, 0.029, 21.367], [-1.299, 5.341, 21.368], [-2.189, 2.235, 21.367], [-3.512, 7.554, 21.368], [-4.393, 4.46, 21.366], [-5.728, 9.762, 21.367], [-6.619, 6.664, 21.368], [-8.824, 8.888, 21.367], [2.23, 4.443, 19.704], [1.345, 1.345, 19.703], [0.016, 6.657, 19.703], [-0.871, 3.557, 19.704], [-6.182, 4.886, 19.703], [-3.082, 5.773, 19.702], [-8.396, 7.1, 19.704], [-5.297, 7.984, 19.704], [-7.509, 10.199, 19.703], [0.456, 4.883, 18.585], [-0.43, 1.784, 18.585], [-1.756, 7.098, 18.583], [-2.643, 3.998, 18.584], [-3.971, 9.31, 18.585], [-4.856, 6.212, 18.584], [-10.168, 7.54, 18.584], [-7.07, 8.425, 18.585], [2.671, 2.67, 18.584], [0.897, 3.113, 17.468], [0.012, 0.015, 17.468], [-1.316, 5.327, 17.468], [-2.202, 2.228, 17.468], [-3.53, 7.541, 17.468], [-4.415, 4.442, 17.467], [-5.744, 9.754, 17.468], [-6.629, 6.655, 17.468], [-8.842, 8.869, 17.468], [2.214, 4.427, 15.801], [1.328, 1.328, 15.801], [0.0, 6.641, 15.801], [-0.885, 3.542, 15.801], [-6.198, 4.87, 15.801], [-3.099, 5.755, 15.801], [-8.412, 7.084, 15.801], [-5.313, 7.969, 15.801], [-7.526, 10.182, 15.801], [0.885, 3.099, 12.578], [0.0, 0.0, 12.578], [-1.328, 5.313, 12.578], [-2.214, 2.214, 12.578], [-3.542, 7.526, 12.578], [-4.427, 4.427, 12.578], [-5.755, 9.74, 12.578], [-6.641, 6.641, 12.578], [-8.854, 8.854, 12.578], [2.214, 4.427, 10.905], [1.328, 1.328, 10.905], [0.0, 6.641, 10.905], [-0.885, 3.542, 10.905], [-6.198, 4.87, 10.905], [-3.099, 5.755, 10.905], [-8.412, 7.084, 10.905], [-5.313, 7.969, 10.905], [-7.526, 10.182, 10.905], [0.443, 4.87, 9.79], [-0.443, 1.771, 9.79], [-1.771, 7.084, 9.79], [-2.656, 3.984, 9.79], [-3.984, 9.297, 9.79], [-4.87, 6.198, 9.79], [-10.182, 7.526, 9.79], [-7.084, 8.412, 9.79], [2.656, 2.656, 9.79], [0.885, 3.099, 8.672], [0.0, 0.0, 8.672], [-1.328, 5.313, 8.672], [-2.214, 2.214, 8.672], [-3.542, 7.526, 8.672], [-4.427, 4.427, 8.672], [-5.755, 9.74, 8.672], [-6.641, 6.641, 8.672], [-8.854, 8.854, 8.672], [2.214, 4.427, 7.0], [1.328, 1.328, 7.0], [0.0, 6.641, 7.0], [-0.885, 3.542, 7.0], [-6.198, 4.87, 7.0], [-3.099, 5.755, 7.0], [-8.412, 7.084, 7.0], [-5.313, 7.969, 7.0], [-7.526, 10.182, 7.0]]}, "structure_after_dft": {"cell_A": [[3.984, 3.984, 0.0], [-11.953, 7.969, 0.0], [0.0, 0.0, 38.034]], "symbols": ["Bi", "I", "Bi", "O", "O", "I", "Bi", "I", "Bi", "O", "O", "I", "Bi", "I", "Bi", "O", "O", "I", "Bi", "I", "Bi", "O", "O", "I", "Bi", "I", "Bi", "O", "O", "I", "Cl", "Cl", "Cl", "Cl", "Cl", "Cl", "Cl", "Cl", "Cl", "Ti", "Ti", "Ti", "Ti", "Ti", "Ti", "Ti", "Ti", "Ti", "C", "C", "C", "C", "C", "C", "C", "C", "C", "Ti", "Ti", "Ti", "Ti", "Ti", "Ti", "Ti", "Ti", "Ti", "Cl", "Cl", "Cl", "Cl", "Cl", "Cl", "Cl", "Cl", "Cl", "Cl", "Cl", "Cl", "Cl", "Cl", "Cl", "Cl", "Cl", "Cl", "Ti", "Ti", "Ti", "Ti", "Ti", "Ti", "Ti", "Ti", "Ti", "C", "C", "C", "C", "C", "C", "C", "C", "C", "Ti", "Ti", "Ti", "Ti", "Ti", "Ti", "Ti", "Ti", "Ti", "Cl", "Cl", "Cl", "Cl", "Cl", "Cl", "Cl", "Cl", "Cl"], "positions_A": [[-13.377, 15.405, 29.067], [-11.386, 17.397, 30.92], [-11.385, 17.398, 26.626], [-13.378, 17.397, 27.846], [-11.386, 15.404, 27.846], [-13.384, 15.399, 24.773], [-9.393, 11.42, 29.067], [-7.402, 13.412, 30.92], [-7.401, 13.412, 26.626], [-9.393, 13.412, 27.846], [-7.401, 11.419, 27.846], [-9.395, 11.419, 24.774], [-9.394, 15.404, 29.067], [-7.402, 17.397, 30.92], [-7.402, 17.395, 26.626], [-9.394, 17.397, 27.845], [-7.401, 15.405, 27.846], [-9.387, 15.411, 24.774], [-5.41, 7.435, 29.067], [-3.417, 9.428, 30.92], [-3.418, 9.427, 26.626], [-5.408, 9.428, 27.845], [-3.417, 7.436, 27.845], [-5.403, 7.442, 24.774], [-5.409, 11.42, 29.067], [-3.417, 13.412, 30.92], [-3.417, 13.412, 26.626], [-5.41, 13.412, 27.846], [-3.417, 11.421, 27.846], [-5.41, 11.419, 24.774], [0.91, 3.126, 21.309], [0.035, 0.031, 21.307], [-1.298, 5.342, 21.309], [-2.188, 2.236, 21.306], [-3.511, 7.555, 21.309], [-4.392, 4.461, 21.305], [-5.727, 9.764, 21.309], [-6.618, 6.665, 21.306], [-8.822, 8.889, 21.307], [2.234, 4.447, 19.633], [1.349, 1.35, 19.632], [0.02, 6.661, 19.632], [-0.865, 3.563, 19.633], [-6.178, 4.89, 19.632], [-3.077, 5.777, 19.632], [-8.392, 7.104, 19.633], [-5.292, 7.989, 19.633], [-7.505, 10.204, 19.632], [0.457, 4.884, 18.54], [-0.428, 1.785, 18.54], [-1.756, 7.098, 18.539], [-2.642, 3.999, 18.54], [-3.97, 9.311, 18.54], [-4.855, 6.212, 18.54], [-10.168, 7.541, 18.539], [-7.069, 8.425, 18.54], [2.672, 2.671, 18.539], [0.894, 3.106, 17.447], [0.009, 0.008, 17.447], [-1.32, 5.32, 17.447], [-2.205, 2.221, 17.448], [-3.533, 7.534, 17.447], [-4.419, 4.435, 17.447], [-5.747, 9.747, 17.447], [-6.632, 6.648, 17.448], [-8.846, 8.862, 17.447], [2.214, 4.427, 15.772], [1.328, 1.328, 15.772], [0.0, 6.641, 15.772], [-0.885, 3.542, 15.772], [-6.198, 4.87, 15.772], [-3.099, 5.755, 15.772], [-8.412, 7.084, 15.772], [-5.313, 7.969, 15.772], [-7.526, 10.182, 15.772], [0.885, 3.099, 12.665], [0.0, 0.0, 12.665], [-1.328, 5.313, 12.665], [-2.214, 2.214, 12.665], [-3.542, 7.526, 12.665], [-4.427, 4.427, 12.665], [-5.755, 9.74, 12.665], [-6.641, 6.641, 12.665], [-8.854, 8.854, 12.665], [2.214, 4.427, 10.989], [1.328, 1.328, 10.989], [0.0, 6.641, 10.989], [-0.885, 3.542, 10.989], [-6.198, 4.87, 10.989], [-3.099, 5.755, 10.989], [-8.412, 7.084, 10.989], [-5.313, 7.969, 10.989], [-7.526, 10.182, 10.989], [0.443, 4.87, 9.896], [-0.443, 1.771, 9.896], [-1.771, 7.084, 9.896], [-2.656, 3.984, 9.896], [-3.984, 9.297, 9.896], [-4.87, 6.198, 9.896], [-10.182, 7.526, 9.896], [-7.084, 8.412, 9.896], [2.656, 2.656, 9.896], [0.885, 3.099, 8.804], [0.0, 0.0, 8.804], [-1.328, 5.313, 8.804], [-2.214, 2.214, 8.804], [-3.542, 7.526, 8.804], [-4.427, 4.427, 8.804], [-5.755, 9.74, 8.804], [-6.641, 6.641, 8.804], [-8.854, 8.854, 8.804], [2.214, 4.427, 7.127], [1.328, 1.328, 7.127], [0.0, 6.641, 7.127], [-0.885, 3.542, 7.127], [-6.198, 4.87, 7.127], [-3.099, 5.755, 7.127], [-8.412, 7.084, 7.127], [-5.313, 7.969, 7.127], [-7.526, 10.182, 7.127]]}}, {"contact_thickness": "2 layers", "contact_strains": [0.0119, 0.0016], "area_A2": 127.01, "weight": 0.516, "values": {"electron_barrier_eV": -0.111, "hole_barrier_eV": 2.054, "work_function_of_slab_underside_eV": 4.675, "vacuum_level_change_on_adding_sheet_eV": 0.068, "rigid_work_of_separation_J_per_m2": 0.226, "spacing_between_outer_planes_A": 3.47}, "largest_force_eV_per_A": 0.004, "structure_from_learned_potential": {"cell_A": [[3.984, 3.984, 0.0], [-15.938, 15.938, 0.0], [0.0, 0.0, 37.941]], "symbols": ["Bi", "I", "Bi", "O", "O", "I", "Bi", "I", "Bi", "O", "O", "I", "Bi", "I", "Bi", "O", "O", "I", "Bi", "I", "Bi", "O", "O", "I", "Bi", "I", "Bi", "O", "O", "I", "Bi", "I", "Bi", "O", "O", "I", "Bi", "I", "Bi", "O", "O", "I", "Bi", "I", "Bi", "O", "O", "I", "Cl", "Cl", "Cl", "Cl", "Cl", "Cl", "Cl", "Cl", "Cl", "Cl", "Cl", "Cl", "Cl", "Cl", "Ti", "Ti", "Ti", "Ti", "Ti", "Ti", "Ti", "Ti", "Ti", "Ti", "Ti", "Ti", "Ti", "Ti", "C", "C", "C", "C", "C", "C", "C", "C", "C", "C", "C", "C", "C", "C", "Ti", "Ti", "Ti", "Ti", "Ti", "Ti", "Ti", "Ti", "Ti", "Ti", "Ti", "Ti", "Ti", "Ti", "Cl", "Cl", "Cl", "Cl", "Cl", "Cl", "Cl", "Cl", "Cl", "Cl", "Cl", "Cl", "Cl", "Cl", "Cl", "Cl", "Cl", "Cl", "Cl", "Cl", "Cl", "Cl", "Cl", "Cl", "Cl", "Cl", "Cl", "Cl", "Ti", "Ti", "Ti", "Ti", "Ti", "Ti", "Ti", "Ti", "Ti", "Ti", "Ti", "Ti", "Ti", "Ti", "C", "C", "C", "C", "C", "C", "C", "C", "C", "C", "C", "C", "C", "C", "Ti", "Ti", "Ti", "Ti", "Ti", "Ti", "Ti", "Ti", "Ti", "Ti", "Ti", "Ti", "Ti", "Ti", "Cl", "Cl", "Cl", "Cl", "Cl", "Cl", "Cl", "Cl", "Cl", "Cl", "Cl", "Cl", "Cl", "Cl"], "positions_A": [[-23.509, 29.477, 29.07], [-21.523, 31.464, 30.936], [-21.522, 31.466, 26.626], [-23.51, 31.466, 27.845], [-21.518, 29.476, 27.845], [-23.505, 29.482, 24.754], [-23.509, 33.462, 29.07], [-21.523, 35.448, 30.936], [-21.522, 35.452, 26.626], [-23.51, 35.45, 27.845], [-21.519, 33.459, 27.844], [-23.514, 33.457, 24.749], [-19.525, 25.492, 29.074], [-17.539, 27.479, 30.94], [-17.537, 27.482, 26.63], [-19.526, 27.48, 27.848], [-17.535, 25.49, 27.849], [-19.527, 25.484, 24.755], [-19.525, 29.477, 29.072], [-17.539, 31.464, 30.938], [-17.537, 31.466, 26.628], [-19.525, 31.466, 27.846], [-17.535, 29.474, 27.846], [-19.522, 29.475, 24.751], [-15.541, 21.508, 29.075], [-13.555, 23.494, 30.941], [-13.554, 23.498, 26.631], [-15.542, 23.496, 27.85], [-13.552, 21.505, 27.848], [-15.546, 21.503, 24.755], [-15.541, 25.492, 29.075], [-13.555, 27.478, 30.941], [-13.554, 27.481, 26.631], [-15.542, 27.481, 27.85], [-13.551, 25.49, 27.849], [-15.537, 25.495, 24.758], [-11.556, 17.523, 29.071], [-9.57, 19.509, 30.937], [-9.57, 19.513, 26.627], [-11.557, 19.513, 27.847], [-9.566, 17.522, 27.844], [-11.55, 17.526, 24.756], [-11.556, 21.507, 29.073], [-9.57, 23.493, 30.939], [-9.571, 23.499, 26.629], [-11.558, 23.496, 27.849], [-9.567, 21.506, 27.846], [-11.559, 21.508, 24.752], [0.863, 3.142, 21.274], [0.006, -0.001, 21.274], [-1.419, 5.413, 21.276], [-2.262, 2.286, 21.275], [-3.693, 7.688, 21.276], [-4.552, 4.553, 21.274], [-5.965, 9.969, 21.274], [-6.819, 6.843, 21.275], [-8.25, 12.236, 21.275], [-9.107, 9.112, 21.274], [-10.517, 14.526, 21.273], [-11.376, 11.391, 21.275], [-12.807, 16.793, 21.275], [-13.653, 13.667, 21.275], [2.188, 4.464, 19.623], [1.332, 1.332, 19.624], [-0.09, 6.739, 19.625], [-0.943, 3.61, 19.623], [-2.368, 9.017, 19.625], [-3.222, 5.885, 19.625], [-4.643, 11.294, 19.624], [-5.496, 8.164, 19.623], [-6.922, 13.569, 19.624], [-7.775, 10.438, 19.624], [-9.196, 15.848, 19.623], [-10.051, 12.716, 19.624], [-11.475, 18.122, 19.624], [-12.328, 14.993, 19.624], [0.384, 4.936, 18.514], [-0.471, 1.805, 18.514], [-1.895, 7.212, 18.515], [-2.749, 4.082, 18.515], [-4.17, 9.49, 18.514], [-5.025, 6.358, 18.515], [-6.449, 11.765, 18.515], [-7.302, 8.636, 18.514], [-8.725, 14.043, 18.514], [-9.58, 10.911, 18.515], [-11.002, 16.32, 18.514], [-11.854, 13.19, 18.513], [2.659, 2.658, 18.515], [-14.133, 15.465, 18.515], [0.856, 3.135, 17.408], [0.001, 0.004, 17.408], [-1.421, 5.412, 17.409], [-2.275, 2.281, 17.408], [-3.698, 7.688, 17.409], [-4.552, 4.558, 17.408], [-5.975, 9.965, 17.408], [-6.828, 6.835, 17.408], [-8.252, 12.242, 17.408], [-9.106, 9.111, 17.408], [-10.528, 14.519, 17.408], [-11.382, 11.388, 17.408], [-12.806, 16.795, 17.408], [-13.659, 13.665, 17.408], [2.182, 4.459, 15.754], [1.328, 1.328, 15.754], [-0.095, 6.736, 15.754], [-0.949, 3.605, 15.754], [-2.372, 9.012, 15.754], [-3.226, 5.882, 15.754], [-4.648, 11.289, 15.754], [-5.502, 8.159, 15.754], [-6.925, 13.566, 15.754], [-7.779, 10.436, 15.754], [-9.202, 15.843, 15.754], [-10.056, 12.712, 15.754], [-11.479, 18.12, 15.754], [-12.333, 14.989, 15.754], [0.854, 3.131, 12.532], [0.0, 0.0, 12.532], [-1.423, 5.408, 12.532], [-2.277, 2.277, 12.532], [-3.7, 7.684, 12.532], [-4.554, 4.554, 12.532], [-5.977, 9.961, 12.532], [-6.83, 6.83, 12.532], [-8.254, 12.238, 12.532], [-9.107, 9.107, 12.532], [-10.53, 14.515, 12.532], [-11.384, 11.384, 12.532], [-12.807, 16.792, 12.532], [-13.661, 13.661, 12.532], [2.182, 4.459, 10.872], [1.328, 1.328, 10.872], [-0.095, 6.736, 10.872], [-0.949, 3.605, 10.872], [-2.372, 9.012, 10.872], [-3.226, 5.882, 10.872], [-4.648, 11.289, 10.872], [-5.502, 8.159, 10.872], [-6.925, 13.566, 10.872], [-7.779, 10.436, 10.872], [-9.202, 15.843, 10.872], [-10.056, 12.712, 10.872], [-11.479, 18.12, 10.872], [-12.333, 14.989, 10.872], [0.38, 4.933, 9.767], [-0.474, 1.802, 9.767], [-1.897, 7.21, 9.767], [-2.751, 4.079, 9.767], [-4.174, 9.487, 9.767], [-5.028, 6.356, 9.767], [-6.451, 11.764, 9.767], [-7.305, 8.633, 9.767], [-8.728, 14.04, 9.767], [-9.582, 10.91, 9.767], [-11.005, 16.317, 9.767], [-11.858, 13.187, 9.767], [2.656, 2.656, 9.767], [-14.135, 15.464, 9.767], [0.854, 3.131, 8.659], [0.0, 0.0, 8.659], [-1.423, 5.408, 8.659], [-2.277, 2.277, 8.659], [-3.7, 7.684, 8.659], [-4.554, 4.554, 8.659], [-5.977, 9.961, 8.659], [-6.83, 6.83, 8.659], [-8.254, 12.238, 8.659], [-9.107, 9.107, 8.659], [-10.53, 14.515, 8.659], [-11.384, 11.384, 8.659], [-12.807, 16.792, 8.659], [-13.661, 13.661, 8.659], [2.182, 4.459, 7.0], [1.328, 1.328, 7.0], [-0.095, 6.736, 7.0], [-0.949, 3.605, 7.0], [-2.372, 9.012, 7.0], [-3.226, 5.882, 7.0], [-4.648, 11.289, 7.0], [-5.502, 8.159, 7.0], [-6.925, 13.566, 7.0], [-7.779, 10.436, 7.0], [-9.202, 15.843, 7.0], [-10.056, 12.712, 7.0], [-11.479, 18.12, 7.0], [-12.333, 14.989, 7.0]]}, "structure_after_dft": {"cell_A": [[3.984, 3.984, 0.0], [-15.938, 15.938, 0.0], [0.0, 0.0, 37.941]], "symbols": ["Bi", "I", "Bi", "O", "O", "I", "Bi", "I", "Bi", "O", "O", "I", "Bi", "I", "Bi", "O", "O", "I", "Bi", "I", "Bi", "O", "O", "I", "Bi", "I", "Bi", "O", "O", "I", "Bi", "I", "Bi", "O", "O", "I", "Bi", "I", "Bi", "O", "O", "I", "Bi", "I", "Bi", "O", "O", "I", "Cl", "Cl", "Cl", "Cl", "Cl", "Cl", "Cl", "Cl", "Cl", "Cl", "Cl", "Cl", "Cl", "Cl", "Ti", "Ti", "Ti", "Ti", "Ti", "Ti", "Ti", "Ti", "Ti", "Ti", "Ti", "Ti", "Ti", "Ti", "C", "C", "C", "C", "C", "C", "C", "C", "C", "C", "C", "C", "C", "C", "Ti", "Ti", "Ti", "Ti", "Ti", "Ti", "Ti", "Ti", "Ti", "Ti", "Ti", "Ti", "Ti", "Ti", "Cl", "Cl", "Cl", "Cl", "Cl", "Cl", "Cl", "Cl", "Cl", "Cl", "Cl", "Cl", "Cl", "Cl", "Cl", "Cl", "Cl", "Cl", "Cl", "Cl", "Cl", "Cl", "Cl", "Cl", "Cl", "Cl", "Cl", "Cl", "Ti", "Ti", "Ti", "Ti", "Ti", "Ti", "Ti", "Ti", "Ti", "Ti", "Ti", "Ti", "Ti", "Ti", "C", "C", "C", "C", "C", "C", "C", "C", "C", "C", "C", "C", "C", "C", "Ti", "Ti", "Ti", "Ti", "Ti", "Ti", "Ti", "Ti", "Ti", "Ti", "Ti", "Ti", "Ti", "Ti", "Cl", "Cl", "Cl", "Cl", "Cl", "Cl", "Cl", "Cl", "Cl", "Cl", "Cl", "Cl", "Cl", "Cl"], "positions_A": [[-23.507, 29.484, 28.977], [-21.514, 31.476, 30.83], [-21.515, 31.475, 26.536], [-23.507, 31.476, 27.755], [-21.514, 29.485, 27.756], [-23.501, 29.49, 24.684], [-23.506, 33.47, 28.977], [-21.514, 35.461, 30.83], [-21.513, 35.462, 26.536], [-23.507, 35.461, 27.756], [-21.514, 33.468, 27.756], [-23.513, 33.462, 24.683], [-19.521, 25.5, 28.977], [-17.53, 27.492, 30.83], [-17.529, 27.493, 26.535], [-19.523, 27.492, 27.756], [-17.53, 25.5, 27.756], [-19.527, 25.495, 24.683], [-19.522, 29.484, 28.977], [-17.53, 31.476, 30.83], [-17.53, 31.476, 26.535], [-19.521, 31.476, 27.756], [-17.53, 29.483, 27.756], [-19.521, 29.486, 24.684], [-15.537, 21.516, 28.977], [-13.545, 23.508, 30.83], [-13.545, 23.508, 26.535], [-15.537, 23.508, 27.756], [-13.545, 21.514, 27.756], [-15.542, 21.512, 24.683], [-15.539, 25.499, 28.977], [-13.545, 27.492, 30.83], [-13.547, 27.49, 26.535], [-15.537, 27.492, 27.755], [-13.545, 25.5, 27.755], [-15.53, 25.508, 24.684], [-11.554, 17.53, 28.977], [-9.561, 19.523, 30.83], [-9.562, 19.522, 26.535], [-11.552, 19.523, 27.756], [-9.561, 17.53, 27.755], [-11.547, 17.537, 24.684], [-11.553, 21.515, 28.977], [-9.561, 23.508, 30.83], [-9.561, 23.507, 26.535], [-11.554, 23.508, 27.756], [-9.561, 21.516, 27.756], [-11.553, 21.515, 24.684], [0.864, 3.144, 21.214], [0.006, 0.003, 21.214], [-1.418, 5.415, 21.215], [-2.262, 2.289, 21.212], [-3.692, 7.69, 21.216], [-4.551, 4.556, 21.212], [-5.964, 9.971, 21.214], [-6.818, 6.845, 21.212], [-8.249, 12.24, 21.213], [-9.105, 9.113, 21.214], [-10.516, 14.529, 21.211], [-11.375, 11.394, 21.215], [-12.806, 16.796, 21.212], [-13.652, 13.67, 21.215], [2.188, 4.464, 19.55], [1.332, 1.333, 19.55], [-0.09, 6.74, 19.55], [-0.943, 3.611, 19.549], [-2.367, 9.017, 19.55], [-3.221, 5.887, 19.551], [-4.643, 11.295, 19.55], [-5.496, 8.164, 19.549], [-6.921, 13.571, 19.551], [-7.774, 10.44, 19.55], [-9.196, 15.849, 19.549], [-10.051, 12.717, 19.55], [-11.474, 18.124, 19.551], [-12.328, 14.994, 19.55], [0.384, 4.938, 18.468], [-0.47, 1.807, 18.468], [-1.894, 7.214, 18.468], [-2.748, 4.083, 18.468], [-4.17, 9.491, 18.468], [-5.024, 6.36, 18.468], [-6.448, 11.767, 18.468], [-7.3, 8.637, 18.468], [-8.724, 14.045, 18.468], [-9.578, 10.913, 18.468], [-11.001, 16.321, 18.468], [-11.854, 13.191, 18.468], [2.66, 2.66, 18.468], [-14.132, 15.467, 18.468], [0.857, 3.134, 17.386], [0.003, 0.003, 17.386], [-1.42, 5.41, 17.386], [-2.274, 2.28, 17.386], [-3.697, 7.687, 17.386], [-4.551, 4.556, 17.387], [-5.974, 9.964, 17.386], [-6.828, 6.833, 17.386], [-8.251, 12.24, 17.387], [-9.105, 9.11, 17.386], [-10.527, 14.518, 17.386], [-11.381, 11.387, 17.386], [-12.805, 16.794, 17.387], [-13.658, 13.664, 17.386], [2.182, 4.459, 15.723], [1.328, 1.328, 15.723], [-0.095, 6.736, 15.723], [-0.949, 3.605, 15.723], [-2.372, 9.012, 15.723], [-3.226, 5.882, 15.723], [-4.648, 11.289, 15.723], [-5.502, 8.159, 15.723], [-6.925, 13.566, 15.723], [-7.779, 10.436, 15.723], [-9.202, 15.843, 15.723], [-10.056, 12.712, 15.723], [-11.479, 18.12, 15.723], [-12.333, 14.989, 15.723], [0.854, 3.131, 12.618], [0.0, 0.0, 12.618], [-1.423, 5.408, 12.618], [-2.277, 2.277, 12.618], [-3.7, 7.684, 12.618], [-4.554, 4.554, 12.618], [-5.977, 9.961, 12.618], [-6.83, 6.83, 12.618], [-8.254, 12.238, 12.618], [-9.107, 9.107, 12.618], [-10.53, 14.515, 12.618], [-11.384, 11.384, 12.618], [-12.807, 16.792, 12.618], [-13.661, 13.661, 12.618], [2.182, 4.459, 10.955], [1.328, 1.328, 10.955], [-0.095, 6.736, 10.955], [-0.949, 3.605, 10.955], [-2.372, 9.012, 10.955], [-3.226, 5.882, 10.955], [-4.648, 11.289, 10.955], [-5.502, 8.159, 10.955], [-6.925, 13.566, 10.955], [-7.779, 10.436, 10.955], [-9.202, 15.843, 10.955], [-10.056, 12.712, 10.955], [-11.479, 18.12, 10.955], [-12.333, 14.989, 10.955], [0.38, 4.933, 9.873], [-0.474, 1.802, 9.873], [-1.897, 7.21, 9.873], [-2.751, 4.079, 9.873], [-4.174, 9.487, 9.873], [-5.028, 6.356, 9.873], [-6.451, 11.764, 9.873], [-7.305, 8.633, 9.873], [-8.728, 14.04, 9.873], [-9.582, 10.91, 9.873], [-11.005, 16.317, 9.873], [-11.858, 13.187, 9.873], [2.656, 2.656, 9.873], [-14.135, 15.464, 9.873], [0.854, 3.131, 8.792], [0.0, 0.0, 8.792], [-1.423, 5.408, 8.792], [-2.277, 2.277, 8.792], [-3.7, 7.684, 8.792], [-4.554, 4.554, 8.792], [-5.977, 9.961, 8.792], [-6.83, 6.83, 8.792], [-8.254, 12.238, 8.792], [-9.107, 9.107, 8.792], [-10.53, 14.515, 8.792], [-11.384, 11.384, 8.792], [-12.807, 16.792, 8.792], [-13.661, 13.661, 8.792], [2.182, 4.459, 7.127], [1.328, 1.328, 7.127], [-0.095, 6.736, 7.127], [-0.949, 3.605, 7.127], [-2.372, 9.012, 7.127], [-3.226, 5.882, 7.127], [-4.648, 11.289, 7.127], [-5.502, 8.159, 7.127], [-6.925, 13.566, 7.127], [-7.779, 10.436, 7.127], [-9.202, 15.843, 7.127], [-10.056, 12.712, 7.127], [-11.479, 18.12, 7.127], [-12.333, 14.989, 7.127]]}}], "notes_on_the_results": {"notes": ["in the slab's own method the sheet's conduction edge lies at +0.02 eV from the Fermi level, so with 0.1 eV of smearing electrons enter that band and hold the Fermi level there; the electron barrier uses HSE06's edge with its spin–orbit shift, which lies at −0.16 eV from that one", "a negative electron barrier means that there is none, and its size is overstated, by up to 0.16 eV, since in the slab's own method, which has no spin–orbit coupling, that band begins to fill so much later"]}, "run_times": ["starting structure from the learned potential PET-MAD, 2 runs (120 to 188 atoms): 56 to 77 s each on 16 vCPUs (AMD EPYC, Intel Xeon).", "r²SCAN+rVV10 relaxation in our DFT code, 2 runs (120 to 188 atoms): 471 to 1,894 s each on 60 vCPUs (AMD EPYC).", "r²SCAN+rVV10 single point in our DFT code, 2 runs (120 to 188 atoms): 210 to 580 s each on 60 vCPUs (Intel Xeon).", "r²SCAN+rVV10 single points on the whole and its two parts in our DFT code, 2 runs (120 to 188 atoms): 160 to 413 s each on 60 vCPUs (Intel Xeon).", "HSE06 run on the free sheet of BiOI for its spin–orbit shifts, without the coupling, started from r²SCAN, in our DFT code (6 atoms): 30 s on 16 vCPUs (Intel Xeon).", "HSE06 run on the free sheet of BiOI for its spin–orbit shifts, with the coupling, started from r²SCAN, in our DFT code (6 atoms): 369 s on 16 vCPUs (Intel Xeon)."]}